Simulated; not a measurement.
{"formula": "SrCu6Si2", "space_group": "P4/mmm", "property": "plasma frequency and Fermi velocity", "method": {"name": "r²SCAN", "program": "The DFT code and BoltzTraP2 26.3.1", "known_error": "In our tests on 28 metals, its plasma frequencies missed the measured ones by 13% in the median and were mostly too high, most of all in the magnets Fe and FeSn, at 1.7 and 2.6 times the measured."}, "notes": ["BoltzTraP2 interpolated the bands from 942 irreducible k-points. The sums over the Fermi surface are at 300 K, without spin–orbit coupling. The plasma frequency is Drude's, unscreened. All electrons are taken to have one mean free path λ, which isn't calculated. Correlations that make electrons heavier are left out."], "values": {"plasma_frequency_eV": 5.41, "rms_fermi_velocity_1e5_m_per_s": 7.63, "resistivity_times_mean_free_path_1e-16_ohm_m2": 13.1, "lowest_plasma_frequency_eV": 4.73, "highest_plasma_frequency_eV": 5.72, "resistivity_times_mean_free_path_along_best_axis_1e-16_ohm_m2": 11.7, "resistivity_times_mean_free_path_along_worst_axis_1e-16_ohm_m2": 17.2}, "structure": {"cell": {"a": 4.158, "c": 7.659}, "sites": [["Sr", "1a", 0, 0, 0], ["Cu", "1b", 0, 0, 0.5], ["Cu", "1d", 0.5, 0.5, 0.5], ["Cu", "4i", 0, 0.5, 0.3203], ["Si", "2h", 0.5, 0.5, 0.1654]], "relaxed_in": "r²SCAN", "starting_structure": "a calculated one from the Alexandria database"}, "ground_state": {"method": "r²SCAN", "program": "dft", "energy_above_hull_meV_per_atom": 42, "magnetic_order": "none"}, "notes_on_the_results": {"notes": ["The plasma frequency is 5.72 eV in the ab plane and 4.73 along c, with a root mean square of 5.41. On their own k-mesh, these sums have 0.28 states per eV and atom at the Fermi level.", "The resistivity times λ is 11.7 × 10⁻¹⁶ Ω m² in the ab plane and 17.2 along c, with a harmonic mean of 13.1."]}, "run_times": {"this_property": ["r²SCAN single point with band energies, 2 runs (9 atoms, 384 k-points): 17 s (bands at 65 k-points) and 17 s (bands at 147 k-points) on 4 vCPUs (AMD EPYC).", "r²SCAN single point with band energies, 5 runs (9 atoms, 384 k-points): from 9 s (bands at 320 k-points) to 17 s (bands at 942 k-points) on 16 vCPUs (AMD EPYC), summing to 63 s.", "BoltzTraP2, band interpolation and Boltzmann transport, 4 runs (9 atoms, 6 bands): from 12 s (147 irreducible k-points) to 18 s (942 irreducible k-points) on 4 vCPUs (AMD EPYC), summing to 57 s.", "Together these used 23 vCPU-minutes."]}}